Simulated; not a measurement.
{"formula": "CoMn(PO4)2", "space_group": "P2_1/m", "property": "surface energy and band edges", "of": {"face": "(1 0 0)", "termination": "O (out of 4 O), with half a plane of O at 0.15 Å, half a plane of O at 0.37 Å, half a plane of P at 0.67 Å, half a plane of Co at 0.84 Å, half a plane of Co at 1.50 Å, half a plane of P at 1.67 Å, half a plane of O at 1.97 Å, half a plane of O at 2.19 Å, 3 O (out of 4 O) at 2.32 Å and O at 2.54 Å beneath it as cut"}, "method": {"name": "r²SCAN+U (U = 2.3 eV on Co and 1.7 eV on Mn) on a slab", "program": "dft"}, "notes": ["The cut isn't flat, but goes round some atoms.", "The cut breaks 5.3 Co–O (1.95 to 2.17 Å) and 5.3 Mn–O (1.86 to 2.27 Å) bonds per nm², for the two new faces together.", "In the slab, the orbitals that have a U started from the crystal's own filling. The free atoms were slightly shaken. The outer ions' other fillings weren't searched, and one may lie lower.", "The slab is bare and stoichiometric. A learned potential (PET-OMat) chose its cut and starting positions, from which r²SCAN+U relaxed it.", "The remaining notes are on the crystal's structure and ground state.", "In our tests on oxides, the gap in r²SCAN with a U missed measured ones by 0.5 eV on average, and was about as often too wide as too narrow.", "r²SCAN+U can choose the wrong magnetic order, or give one to a crystal that really has none."], "caution": "Some of these results are doubtful; see the notes after them.", "structure": {"cell": {"a": 4.738, "b": 5.809, "c": 9.732, "beta": 91.42}, "sites": [["Co", "2e", 0.0687, 0.25, 0.2803], ["Mn", "2e", 0.4264, 0.25, 0.7823], ["P", "2e", 0.6034, 0.25, 0.0934], ["P", "2e", 0.8944, 0.25, 0.5942], ["O", "2e", 0.2147, 0.25, 0.6192], ["O", "2e", 0.2889, 0.25, 0.1142], ["O", "2e", 0.6628, 0.25, 0.9395], ["O", "2e", 0.8309, 0.25, 0.4414], ["O", "4f", 0.247, 0.5421, 0.3319], ["O", "4f", 0.2411, 0.5456, 0.8334]], "relaxed_in": "r²SCAN+U (U = 2.3 eV on Co and 1.7 eV on Mn)", "starting_structure": "a calculated one from the Materials Project", "slab": {"atoms": 144, "thickness_A": 14.2, "surface_cell": {"a": 5.81, "b": 19.46, "gamma": 90.0}}}, "values": {"surface_energy_J_per_m2": null, "ionisation_energy_eV": null, "electron_affinity_eV": null}, "ground_state": {"method": "r²SCAN+U", "program": "dft", "energy_above_hull_meV_per_atom": 33, "magnetic_order": "antiferromagnetic", "kind_of_order_is_decided_in_this_method": false}, "notes_on_the_results": {"notes": ["Those differ slightly, which adds to the error of any difference between the runs, and can by itself fail a check.", "The slab, or the cell that it's set against, may not have kept the crystal's state of spins and orbitals. So its figures are unreliable, and none is given as a value."], "on_the_method": {"known_error": "None applies, since it gives no value."}}, "run_times": {"this_property": ["The learned potential PET-OMat, first guess at the structure, which DFT may not use (48 atoms): 18 s on 4 vCPUs (AMD EPYC).", "The learned potential PET-OMat, screening and relaxations of candidate slabs, 6 runs: from 9 s (at most 96 atoms) to 20 min (at most 200 atoms, 11 faces) on 16 vCPUs, summing to 40 min.", "r²SCAN+U relaxation in a fixed cell, with its SCF unconverged (96 atoms, 4 k-points, spin-polarised, cell with vacuum): 17 min on 16 vCPUs (AMD EPYC).", "r²SCAN+U relaxation in a fixed cell (96 atoms, 4 k-points, spin-polarised, cell with vacuum, 6 steps): 54 min on 32 vCPUs (AMD EPYC).", "r²SCAN+U single point, 12 runs (spin-polarised): from 20 s (48 atoms, 24 k-points) to 13 min (240 atoms, 10 k-points, cell with vacuum) on 16 vCPUs (AMD EPYC), summing to 36 min.", "r²SCAN+U relaxation in a fixed cell, 7 runs (spin-polarised): from 66 s (48 atoms, 24 k-points, 6 steps) to 11 min (144 atoms, 3 k-points, cell with vacuum, 11 steps) on 16 vCPUs (AMD EPYC), summing to 29 min.", "r²SCAN+U relaxation in a fixed cell (240 atoms, 8 k-points, spin-polarised, cell with vacuum, 7 steps): 24 min on 32 vCPUs (AMD EPYC).", "r²SCAN+U single point with band energies, 3 runs (spin-polarised): from 18 s (48 atoms, 18 k-points, bands at 1 k-point) to 24 min (240 atoms, 10 k-points, bands at 14 k-points, cell with vacuum) on 16 vCPUs (AMD EPYC), summing to 31 min.", "HSE06 single point with band energies (48 atoms, 18 k-points, bands at 3 k-points, spin-polarised): 93 s on 32 vCPUs (AMD EPYC).", "HSE06 single point, 2 runs (3 k-points, spin-polarised, cell with vacuum): 3.0 h (96 atoms) and 9.8 h (144 atoms) on 32 vCPUs (Intel Xeon).", "Together these used 494 vCPU-hours.", "These runs were for 3 cuts of its faces together."]}}